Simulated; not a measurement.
{"formula": "KEuO2", "space_group": "P6_3/mmc", "property": "magnetic ordering temperature, exchange couplings and magnons", "method": {"name": "r²SCAN+U (U = 5.4 eV on Eu) linear response, with a classical Monte Carlo", "program": "The DFT code and UppASD 6.0.2", "known_error": "Our tests had too few crystals with such spins to give its error."}, "notes": ["These values belong to the calculated collinear order, which may well not be the real one, and another order would have others.", "The spins are turned slightly, with all the electrons free to relax, and the energy is mapped on E = −Σ J e·e over pairs of unit vectors, so a positive J favours parallel spins.", "The response is on a k-mesh of 192 points, with 92 empty bands and a smearing of 0.05 eV.", "The Curie–Weiss temperature is much rougher than an ordering temperature, and can have the wrong sign where couplings compete.", "With the same couplings, quantum spins S would have mean-field and Curie–Weiss temperatures (S + 1)/S times as large as these classical ones.", "The model leaves out the spins' dipolar energy, which matters where they order at a few kelvin.", "With a U the couplings and magnons may still be too strong. Classical spins order too low, which can hide that in the temperature.", "The remaining notes are on the crystal's structure and ground state.", "r²SCAN puts Eu's filled 4f levels too high, which narrows the gap of a compound of divalent Eu or closes it, and its volume can be 5% too small. It also binds trivalent Eu too weakly, by about 0.6 eV for each Eu atom beyond its usual error, in our test against measurement.", "Beside the open 4f shell of trivalent Ce, Eu or Yb, the gap in r²SCAN usually opens at the 4f levels, and was 4 to 8 times too narrow in our tests on five oxides.", "r²SCAN can choose the wrong magnetic order, or give one to a crystal that really has none."], "caution": "Some of these results are doubtful; see the notes after them.", "values": {"curie_temperature_K": null}, "structure": {"cell": {"a": 3.549, "c": 12.37}, "sites": [["K", "2c", "1/3", "2/3", 0.25], ["Eu", "2a", 0, 0, 0], ["O", "4f", "1/3", "2/3", 0.5939]], "relaxed_in": "r²SCAN", "starting_structure": "a guess, made by putting other elements into another crystal's structure, and relaxing or resizing it with learned potentials"}, "ground_state": {"method": "r²SCAN", "program": "dft", "energy_above_hull_meV_per_atom": 5, "magnetic_order": "ferromagnetic", "kind_of_order_is_decided_in_this_method": false}, "notes_on_the_results": {"notes": ["None of the figures below is given as a value, since its Eu has the moment of the trivalent ion, whose real orbital moment cancels its spin, so that the real crystal may lack the model's spins on Eu.", "In this calculation it is an insulator. Its spins are Eu 5.99 μB, with what they induce around them.", "The chief couplings in meV, each with the first atom's number of such neighbours: Eu–Eu +0.42 (6 at 3.55 Å).", "All of one atom's couplings add up to: Eu +2.51 meV. The model fades them out between 7 and 14 Å, and each sum is of the faded ones, though the chief couplings are given whole.", "In the model this order is stable against every small turn, so no spiral, canting or other order lies lower.", "In a classical Monte Carlo (UppASD) it orders at 4.8 K, against 9.7 K in mean field. In one direction its order has next to no stiffness, since its layers or chains are hardly coupled or since couplings cancel, and a lone layer or chain of such spins never quite orders. So the Monte Carlo's figure is only an estimate: the temperature at which the order spreads across the finite sample that was simulated, or across one of its layers. Whether and where the real crystal orders would depend on its anisotropy and on quantum fluctuations, which are left out. The Curie–Weiss temperature is +9.7 K for these classical spins.", "Magnons, by UppASD's linear spin-wave theory without anisotropy: their band is 1.3 meV wide, and the stiffness D of ħω = Dq² is 0.64 meV Å², the geometric mean of three principal values that run from 0.04 to 2.6. That is an exchange stiffness A of 0.02 pJ/m.", "In our tests this response put near neighbours' couplings up to about 4 meV too far in favour of the order that it started from. With couplings as weak as these, that can decide whether the order is stable, and raise its temperature and its magnons' energies and speeds.", "The remaining notes are on the crystal's structure and ground state.", "The crystal lies 5 meV per atom above another structure of this formula, one from the Materials Project in space group R-3m.", "Its Eu has a moment of about 6 μB, which marks it as trivalent, or nearly so. The real trivalent ion has no moment in its ground state, since its orbital moment, which is left out here, cancels its spin. r²SCAN also puts its one empty majority-spin 4f level at or just above the Fermi level, which closes any real gap or makes it far too narrow.", "The magnetic order is undecided, since the lowest states are too close to rank with confidence."]}, "run_times": {"this_property": ["r²SCAN+U single point (8 atoms, 192 k-points, spin-polarised, light settings): 13 s on 4 vCPUs (Intel Xeon).", "r²SCAN+U single point with exchange couplings (8 atoms, 192 k-points, spin-polarised): 55 s on 16 vCPUs (Intel Xeon).", "UppASD, classical Heisenberg Monte Carlo temperature scan with the model's ground state and spin waves (2 spins and 166 couplings per cell, supercells of some thousands of spins): 22 s on 16 vCPUs (Intel Xeon).", "Together these used 21 vCPU-minutes."]}}